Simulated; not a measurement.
{"formula": "HgZn(AsO4)(OH)", "space_group": "Pnma", "property": "band gap", "method": {"name": "HSE06, without phonons or spin–orbit coupling, but for the values that name the coupling", "program": "dft", "known_error": "In our tests on 31 oxides and halides of Zn, Cd, Ga, In, Ge, Sn or Sb, HSE06's gap was nearly always narrower than the measured one, by 0.55 eV on average."}, "notes": ["HSE06's band edges were sought on its k-mesh, at points where the ground state's bands lie at or near their edges, and where its own levels pointed to a narrower gap. So a place that symmetry doesn't fix is usually taken from those bands, and is only rough.", "The change that spin–orbit coupling makes to the gap is from HSE06 made self-consistent with it.", "Coordinates of k are in the reciprocal axes of the conventional cell."], "values": {"band_gap_eV": 3.32, "gap_type": "indirect", "valence_top_at": "near k = (0, 0.25, 0)", "conduction_bottom_at": "Γ", "least_direct_gap_eV": 3.41, "least_direct_gap_at": "Γ", "band_gap_with_spin_orbit_eV": 3.3, "least_direct_gap_with_spin_orbit_eV": 3.39}, "structure": {"cell": {"a": 7.713, "b": 6.267, "c": 8.679}, "sites": [["Hg", "4c", 0.1075, 0.25, 0.3302], ["Zn", "4a", 0, 0, 0], ["H", "4c", 0.2583, 0.25, 0.0519], ["As", "4c", 0.15, 0.25, 0.6858], ["O", "4c", 0.1386, 0.25, 0.0874], ["O", "4c", 0.3351, 0.25, 0.5788], ["O", "4c", 0.4888, 0.25, 0.9517], ["O", "8d", 0.136, 0.024, 0.7913]], "relaxed_in": "r²SCAN", "starting_structure": "a measured one from the Crystallography Open Database"}, "ground_state": {"method": "r²SCAN", "program": "dft", "energy_above_hull_meV_per_atom": 0, "band_gap_eV": 2.13, "band_gap_with_spin_orbit_eV": 2.14, "magnetic_order": "none"}, "notes_on_the_results": {"notes": ["At their nearest, the two edges' k-points lie 0.25 Å⁻¹ apart."]}, "run_times": {"this_property": ["HSE06 single point with band energies, 2 runs (36 atoms): 19 s (12 k-points, bands at 1 k-point) and 52 s (36 k-points, bands at 6 k-points) on 16 vCPUs (AMD EPYC).", "HSE06+SOC single point with band energies (36 atoms, 12 k-points, bands at 1 k-point): 98 s on 32 vCPUs (AMD EPYC).", "Together these used 71 vCPU-minutes."]}}